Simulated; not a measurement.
{"formula": "MnNiPd2", "space_group": "I4/mmm", "property": "relaxed structure and formation energy", "method": {"name": "r²SCAN", "program": "dft", "known_error": "On magnetic metals in our tests, it missed measured formation enthalpies by 0.08 eV per atom and volumes by 2% on average. Its competing phases and elements may have used any of our builds. Put on one zero, their energies agreed within 0.13 meV per atom in nine of ten, but about one magnetic run in fifty ended in another state."}, "notes": ["A learned potential took the relaxation's first steps, and DFT finished it. No distortion of lower symmetry was looked for, except any that an order of spins or orbitals brings, so the crystal may be unstable against one.", "The hull is built from a list of measured and predicted phases of these elements, in the same method. Most of those were relaxed by a learned potential and then loosely by DFT, which in a few left the potential's cell as it was.", "In our tests the cohesive energies of 22 transition metals missed by 0.4 eV per atom on average, and a compound carries its elements' errors in proportion.", "The states at the Fermi level are averaged over about 0.1 eV.", "The formation energy is relative to antiferromagnetic δ-Mn (lower in r²SCAN than its usual form), ferromagnetic fcc Ni and fcc Pd (ferromagnetic in r²SCAN, unlike the real metal; the moments lower that metal by about 10 meV per Pd atom).", "Our list of phases has no other structure of this formula, so none was compared.", "r²SCAN can give a metal moments that are too large, or that the real one lacks, and can choose the wrong order."], "structure": {"cell": {"a": 3.946, "c": 7.097}, "sites": [["Mn", "2a", 0, 0, 0], ["Ni", "2b", 0, 0, 0.5], ["Pd", "4d", 0, 0.5, 0.25]], "relaxed_in": "r²SCAN", "before_relaxation": {"source": "a calculated one from the Alexandria database", "space_group": "I4/mmm", "cell": {"a": 3.911, "c": 7.384}, "sites": [["Mn", "2a", 0, 0, 0], ["Ni", "2b", 0, 0, 0.5], ["Pd", "4d", 0, 0.5, 0.25]]}}, "values": {"formation_energy_eV_per_atom": -0.248, "energy_above_hull_meV_per_atom": 93, "cohesive_energy_eV_per_atom": 4.27, "band_gap_eV": 0.0, "states_at_fermi_level_per_eV_per_atom": 0.8, "unenhanced_sommerfeld_coefficient_mJ_per_K2_per_mol_of_atoms": 1.9, "density_g_per_cm3": 9.81, "volume_Å3_per_atom": 13.81, "magnetic_order": "antiferromagnetic", "kind_of_order_is_decided_in_this_method": true, "net_moment_μB_per_formula_unit": 0.0, "dimensions_of_bonding": 3, "is_polar": false, "nearest_neighbours_Å": {"Mn–Pd": 2.65, "Ni–Pd": 2.65}, "neighbours": {"Mn": "8 Pd at 2.65 Å and 4 Ni at 2.79 Å [cuboctahedron]", "Ni": "8 Pd at 2.65 Å and 4 Mn at 2.79 Å [cuboctahedron]", "Pd": "4 Mn at 2.65 Å, 4 Ni at 2.65 Å and 4 Pd at 2.79 Å [cuboctahedron]"}, "shortest_distances_of_other_pairs_Å": {"Mn–Mn": 3.95, "Ni–Ni": 3.95}, "lowest_mixture_of_other_formulas": [{"formula": "MnPd2", "space_group": "Pnma", "share_of_atoms": 0.75, "formation_energy_eV_per_atom": -0.454, "structure_is_from": "the Materials Project"}, {"formula": "Ni", "share_of_atoms": 0.25}], "energy_above_that_mixture_meV_per_atom": 93}, "run_times": {"relaxation_and_ground_state": ["The learned potential PET-OMat, first guess at the structure, which DFT may not use (4 atoms): 8 s on 4 vCPUs (AMD EPYC).", "r²SCAN single point, 9 runs (spin-polarised): from 6 s (4 atoms, 144 k-points) to 62 s (16 atoms, 200 k-points, light settings) on 4 vCPUs (Intel Xeon), summing to 2.8 min.", "r²SCAN single point, 3 runs (spin-polarised): from 17 s (8 atoms, 500 k-points, light settings) to 33 s (8 atoms, 810 k-points) on 16 vCPUs (Intel Xeon), summing to 69 s.", "r²SCAN relaxation (4 atoms, 800 k-points, spin-polarised, 6 steps): 17 s on 4 vCPUs (Intel Xeon).", "r²SCAN relaxation, 2 runs (spin-polarised): 21 s (4 atoms, 3,888 k-points, 5 steps) and 36 s (8 atoms, 384 k-points, 6 steps) on 16 vCPUs (Intel Xeon).", "r²SCAN single point with band energies (8 atoms, 810 k-points, bands at 332 k-points, spin-polarised): 45 s on 16 vCPUs (Intel Xeon).", "Together these used 59 vCPU-minutes."]}}